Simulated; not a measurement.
{"formula": "LaYMg2", "space_group": "P4/mmm", "property": "plasma frequency and Fermi velocity", "method": {"name": "r²SCAN", "program": "The DFT code and BoltzTraP2 26.3.1", "known_error": "In our tests on 28 metals, its plasma frequencies missed the measured ones by 13% in the median and were mostly too high, most of all in the magnets Fe and FeSn, at 1.7 and 2.6 times the measured."}, "notes": ["BoltzTraP2 interpolated the bands from 100 irreducible k-points. The sums over the Fermi surface are at 300 K, without spin–orbit coupling. The plasma frequency is Drude's, unscreened. All electrons are taken to have one mean free path λ, which isn't calculated. Correlations that make electrons heavier are left out.", "These are the figures of the magnetic order that is given, and can change much with that order."], "caution": "The crystal's structure or ground state is in some doubt; see the notes after the results.", "structure": {"cell": {"a": 5.507, "c": 3.882}, "sites": [["La", "1a", 0, 0, 0], ["Y", "1c", 0.5, 0.5, 0], ["Mg", "2e", 0, 0.5, 0.5]], "relaxed_in": "r²SCAN", "starting_structure": "a calculated one from the Alexandria database"}, "values": {"plasma_frequency_eV": 2.63, "rms_fermi_velocity_1e5_m_per_s": 2.99, "resistivity_times_mean_free_path_1e-16_ohm_m2": 23.5, "lowest_plasma_frequency_eV": 2.58, "highest_plasma_frequency_eV": 2.72, "resistivity_times_mean_free_path_along_best_axis_1e-16_ohm_m2": 19.7, "resistivity_times_mean_free_path_along_worst_axis_1e-16_ohm_m2": 25.9}, "ground_state": {"method": "r²SCAN", "program": "dft", "energy_above_hull_meV_per_atom": 14, "magnetic_order": "antiferromagnetic"}, "notes_on_the_results": {"notes": ["The plasma frequency is 2.58 eV in the ab plane and 2.72 along c, with a root mean square of 2.63. On their own k-mesh, these sums have 0.87 states per eV and atom at the Fermi level.", "The resistivity times λ is 25.9 × 10⁻¹⁶ Ω m² in the ab plane and 19.7 along c, with a harmonic mean of 23.5.", "The remaining notes are on the crystal's structure and ground state.", "Another structure of this formula, one from the Materials Project in space group Fm-3m, lies 12 meV per atom below the crystal.", "Only some starts reach its moments, and DFT often gives such a metal moments that the real one lacks, so this one's may not be real."]}, "run_times": {"this_property": ["r²SCAN single point with band energies, 3 runs (8 atoms, 900 k-points, spin-polarised): from 31 s (bands at 100 k-points) to 43 s (bands at 320 k-points) on 16 vCPUs (Intel Xeon), summing to 1.9 min.", "BoltzTraP2, band interpolation and Boltzmann transport, 2 runs (8 atoms, 18 bands): 7 s (42 irreducible k-points) and 7 s (100 irreducible k-points) on 4 vCPUs (AMD EPYC).", "Together these used 31 vCPU-minutes."]}}